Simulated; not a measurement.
{"formula": "Ba2LuTaO6", "space_group": "Fm-3m", "property": "relaxed structure and formation energy", "method": {"name": "r²SCAN", "program": "dft", "known_error": "On oxides and halides in our tests, it missed measured formation enthalpies by 0.07 eV per atom and volumes by 1% on average. Its competing phases and elements may have used any of our builds. Put on one zero, their energies agreed within 0.13 meV per atom in nine of ten, but about one magnetic run in fifty ended in another state."}, "notes": ["A learned potential took the relaxation's first steps, and DFT finished it. No distortion of lower symmetry was looked for, except any that an order of spins or orbitals brings, so the crystal may be unstable against one.", "The values with spin–orbit coupling rest on a further run, with no atom moved. All the others leave it out.", "The hull is built from a list of measured and predicted phases of these elements, in the same method. Most of those were relaxed by a learned potential and then loosely by DFT, which in a few left the potential's cell as it was.", "In our tests the cohesive energies of 22 transition metals missed by 0.4 eV per atom on average, and a compound carries its elements' errors in proportion.", "The formation energy is relative to bcc Ba, hcp Lu (ferromagnetic in r²SCAN, unlike the real metal; the moments lower that metal by about 25 meV per Lu atom), bcc Ta and O₂ molecules.", "In a wide-gap oxide of Ti, V, Nb, Ta, Mo or W, the gap in r²SCAN is typically 0 to 15% below the measured edge of absorption, by our tests.", "With spin–orbit coupling a gap in r²SCAN is usually too narrow, so it needn't be nearer the real one than the gap without."], "structure": {"cell": {"a": 8.385}, "sites": [["Ba", "8c", 0.25, 0.25, 0.25], ["Lu", "4a", 0, 0, 0], ["Ta", "4b", 0.5, 0.5, 0.5], ["O", "24e", 0.2621, 0, 0]], "relaxed_in": "r²SCAN", "before_relaxation": {"source": "a calculated one from the Materials Project", "space_group": "Fm-3m", "cell": {"a": 8.376}, "sites": [["Ba", "8c", 0.25, 0.25, 0.25], ["Lu", "4a", 0, 0, 0], ["Ta", "4b", 0.5, 0.5, 0.5], ["O", "24e", 0.2611, 0, 0]]}}, "values": {"formation_energy_eV_per_atom": -3.489, "energy_above_hull_meV_per_atom": 0, "cohesive_energy_eV_per_atom": 6.83, "band_gap_eV": 3.96, "gap_is_direct": true, "least_direct_gap_eV": 3.96, "density_g_per_cm3": 8.19, "volume_Å3_per_atom": 14.74, "magnetic_order": "none", "formation_energy_with_spin_orbit_eV_per_atom": -3.487, "band_gap_with_spin_orbit_eV": 3.73, "least_direct_gap_with_spin_orbit_eV": 3.73, "dimensions_of_bonding": 3, "is_polar": false, "nearest_neighbours_Å": {"Ta–O": 2.0, "Lu–O": 2.2, "Ba–O": 2.97}, "neighbours": {"Ba": "12 O at 2.97 Å [BaO₁₂ cuboctahedron]", "Lu": "6 O at 2.20 Å [LuO₆ octahedron]", "Ta": "6 O at 2.00 Å [TaO₆ octahedron]", "O": "1 Ta at 2.00 Å, 1 Lu at 2.20 Å and 4 Ba at 2.97 Å"}, "shortest_distances_of_other_pairs_Å": {"Ba–Lu": 3.63, "Ba–Ta": 3.63}, "lowest_mixture_of_other_formulas": [{"formula": "Ba4Ta2O9", "space_group": "P6_3/m", "share_of_atoms": 0.75, "formation_energy_eV_per_atom": -3.232, "structure_is_from": "the Materials Project"}, {"formula": "Lu2O3", "space_group": "Ia-3", "share_of_atoms": 0.25, "formation_energy_eV_per_atom": -3.86, "structure_is_from": "the Materials Project"}], "energy_above_that_mixture_meV_per_atom": -100}, "notes_on_the_results": {"notes": ["Through its 12 O, Ba shares faces with 6 Ba, 4 Lu and 4 Ta, and corners with 12 Ba. Through its 6 O, Lu shares faces with 8 Ba, and corners with 6 Ta. Through its 6 O, Ta shares faces with 8 Ba, and corners with 6 Lu.", "Another structure of this formula, one built by analogy with a form of Ba₂HoTaO₆, in space group I4/m, is level with the crystal, and has nearly the same volume.", "The relaxed crystal is itself among the listed phases, one from the Materials Project, and the Materials Project or the COD lists a sample in its space group.", "No moments survive from a start with parallel spins.", "The band gap is direct, at Γ."]}, "run_times": {"relaxation_and_ground_state": ["r²SCAN single point, 3 runs (10 atoms): from 5 s (7×7×7 k-mesh) to 12 s (4×4×4 k-mesh) on 4 vCPUs, summing to 23 s.", "r²SCAN relaxation (10 atoms, 4×4×4 k-mesh, 5 steps): 7 s on 4 vCPUs (Intel Xeon 6975P-C).", "r²SCAN single point with band energies, 2 runs (10 atoms, 4×4×4 k-mesh): 5 s (bands at 2 k-points) and 8 s (bands at 32 k-points) on 4 vCPUs (Intel Xeon 6975P-C).", "r²SCAN+SOC single point with band energies, 2 runs (10 atoms, 4×4×4 k-mesh): 7 s (bands at 8 k-points) and 15 s (with a search for the band edges over many further k-points) on 4 vCPUs (Intel Xeon).", "Together these used 4.3 vCPU-minutes."]}}